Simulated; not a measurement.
{"formula": "TiRuZn4", "space_group": "F-43m", "property": "band gap under pressure", "method": {"name": "r²SCAN, from cells of slightly less and more volume with the shape and atoms relaxed, at 0 K", "program": "dft", "known_error": "In our tests of r²SCAN on nine mostly stiff crystals without moments, the gap's dE/d ln V was on average 1.0 eV from the measured one and its dE/dP 7 meV per GPa, though a soft crystal's error per GPa can be many times that."}, "notes": ["The remaining notes are on the crystal's structure and ground state.", "In an intermetallic compound, boride, carbide or silicide of a transition metal, the gap in r²SCAN can be too wide as well as too narrow."], "caution": "Some of these results are doubtful; see the notes after them.", "structure": {"cell": {"a": 6.878}, "sites": [["Ti", "4a", 0, 0, 0], ["Ru", "4c", 0.25, 0.25, 0.25], ["Zn", "16e", 0.6248, 0.6248, 0.6248]], "relaxed_in": "r²SCAN", "starting_structure": "a calculated one from the Alexandria database"}, "values": {"gap_slope_with_pressure_meV_per_GPa": -1.4, "gap_slope_with_log_volume_eV": 0.22, "least_direct_gap_slope_with_log_volume_eV": -0.08, "hydrostatic_bulk_modulus_GPa": 159}, "ground_state": {"method": "r²SCAN", "program": "dft", "energy_above_hull_meV_per_atom": 10, "band_gap_eV": 0.07, "magnetic_order": "none"}, "notes_on_the_results": {"notes": ["With 1% less and more volume (steps of 0.01 in ln V), and the shape and atoms relaxed, the pressure changes by +1.63 and −1.55 GPa, which is a bulk modulus of 159 GPa.", "The r²SCAN gap changes by −2 meV when squeezed and by +2 meV when stretched, so dE/d ln V is 0.22 eV and dE/dP is −1.4 meV per GPa.", "The least direct gap changes by +1 meV when squeezed and by −1 meV when stretched, so its dE/d ln V is −0.08 eV and its dE/dP is 0.5 meV per GPa.", "A slope of under 1 eV in the volume is within the method's error, so even its sign is unsure."]}, "run_times": {"this_property": ["r²SCAN relaxation in a fixed cell, 3 runs (6 atoms, 8×8×8 k-mesh): from 14 s (1 step) to 19 s (2 steps) on 4 vCPUs (Intel Xeon), summing to 47 s.", "r²SCAN single point with band energies, 3 runs (6 atoms, 8×8×8 k-mesh, bands at 108 k-points): 20 s each on 4 vCPUs (Intel Xeon), summing to 60 s.", "Together these used 7.1 vCPU-minutes."]}}